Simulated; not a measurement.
{"formula": "SrCl2·2H2O", "space_group": "C2/c", "property": "shifts of the vibrations at Γ with pressure", "method": {"name": "harmonic modes at Γ, from force constants by displacements in r²SCAN+rVV10, in cells with 2% less and more volume, with the shape and atoms relaxed", "program": "The DFT code, with our own scripts for the modes and their slopes", "known_error": "In our tests on 14 insulators without moments, half of 62 measured slopes, all under 10 cm⁻¹ per GPa, were met within 0.4, and nine in ten within 1.1."}, "notes": ["A Grüneisen parameter is −d ln ν/d ln V, and a slope is that times the frequency over the bulk modulus, both at zero pressure and 0 K.", "Under 50 cm⁻¹ neither a Grüneisen parameter nor a slope counts as a value, since a small error in the forces can change them much.", "In our tests, two codes' Grüneisen parameters differed by up to 0.15 for lines above 170 cm⁻¹, and mostly by up to 0.4 for those from 90 to 150, and none under 90 was compared. For a line near 90 cm⁻¹ that pressure softens fast, they were −5.9 and −4.4.", "Polar modes are taken at their transverse frequencies.", "The cell's angles change too, so the axes' changes needn't add up to the volume's.", "The remaining notes are on the crystal's structure and ground state.", "The gap in r²SCAN+rVV10 is typically 20 to 30% too narrow, by our tests."], "structure": {"cell": {"a": 11.596, "b": 6.359, "c": 6.633, "beta": 106.23}, "sites": [["Sr", "4e", 0, 0.2391, 0.25], ["O", "8f", 0.1094, 0.0837, 0.9734], ["H", "8f", 0.1222, 0.1966, 0.8799], ["H", "8f", 0.1904, 0.0466, 0.057], ["Cl", "8f", 0.1477, 0.4068, 0.6564]], "relaxed_in": "r²SCAN+rVV10", "starting_structure": "a measured one, of the deuterated compound, from the Crystallography Open Database"}, "values": {"highest_mode_slope_cm-1_per_GPa": 12.6, "highest_mode_gruneisen_parameter": 0.11, "least_gruneisen_parameter_of_modes_from_50_cm-1": -1.16, "modes": [{"frequency_cm-1": 47, "symmetry": "Bg", "allowed_in": "Raman", "gruneisen_parameter": null, "slope_cm-1_per_GPa": null, "kinetic_energy_and_motion": "Sr 76%"}, {"frequency_cm-1": 95, "symmetry": "Ag", "allowed_in": "Raman", "gruneisen_parameter": 1.3, "slope_cm-1_per_GPa": 3.8, "kinetic_energy_and_motion": "Cl 62%, Sr 20%, O 16%"}, {"frequency_cm-1": 106, "symmetry": "Bg", "allowed_in": "Raman", "gruneisen_parameter": 2.4, "slope_cm-1_per_GPa": 8.1, "kinetic_energy_and_motion": "Cl 66%, Sr 23%"}, {"frequency_cm-1": 119, "symmetry": "Ag", "allowed_in": "Raman", "gruneisen_parameter": 0.9, "slope_cm-1_per_GPa": 3.2, "kinetic_energy_and_motion": "Sr 58%, Cl 31%"}, {"frequency_cm-1": 120, "symmetry": "Bu", "allowed_in": "infrared", "gruneisen_parameter": 1.8, "slope_cm-1_per_GPa": 6.7, "kinetic_energy_and_motion": "Cl 57%, Sr 41%"}, {"frequency_cm-1": 123, "symmetry": "Au", "allowed_in": "infrared", "gruneisen_parameter": 1.9, "slope_cm-1_per_GPa": 7.2, "kinetic_energy_and_motion": "Cl 92%"}, {"frequency_cm-1": 123, "symmetry": "Bg", "allowed_in": "Raman", "gruneisen_parameter": 0.9, "slope_cm-1_per_GPa": 3.7, "kinetic_energy_and_motion": "Sr 69%, Cl 19%"}, {"frequency_cm-1": 127, "symmetry": "Au", "allowed_in": "infrared", "gruneisen_parameter": 0.5, "slope_cm-1_per_GPa": 2.0, "kinetic_energy_and_motion": "Cl 50%, Sr 30%, O 17%"}, {"frequency_cm-1": 134, "symmetry": "Bu", "allowed_in": "infrared", "gruneisen_parameter": 1.0, "slope_cm-1_per_GPa": 4.3, "kinetic_energy_and_motion": "Cl 75%, Sr 18%"}, {"frequency_cm-1": 140, "symmetry": "Ag", "allowed_in": "Raman", "gruneisen_parameter": 1.3, "slope_cm-1_per_GPa": 5.7, "kinetic_energy_and_motion": "Cl 95%"}, {"frequency_cm-1": 141, "symmetry": "Bg", "allowed_in": "Raman", "gruneisen_parameter": 1.1, "slope_cm-1_per_GPa": 4.9, "kinetic_energy_and_motion": "Cl 79%"}, {"frequency_cm-1": 154, "symmetry": "Bu", "allowed_in": "infrared", "gruneisen_parameter": 1.1, "slope_cm-1_per_GPa": 5.5, "kinetic_energy_and_motion": "Cl 57%, Sr 26%, O 16%"}, {"frequency_cm-1": 166, "symmetry": "Ag", "allowed_in": "Raman", "gruneisen_parameter": 1.1, "slope_cm-1_per_GPa": 5.5, "kinetic_energy_and_motion": "Cl 73%"}, {"frequency_cm-1": 186, "symmetry": "Au", "allowed_in": "infrared", "gruneisen_parameter": 0.91, "slope_cm-1_per_GPa": 5.3, "kinetic_energy_and_motion": "Cl 73%"}, {"frequency_cm-1": 196, "symmetry": "Bg", "allowed_in": "Raman", "gruneisen_parameter": 0.92, "slope_cm-1_per_GPa": 5.6, "kinetic_energy_and_motion": "O 68%, Cl 19%; shifts H₂O groups"}, {"frequency_cm-1": 201, "symmetry": "Bg", "allowed_in": "Raman", "gruneisen_parameter": 1.12, "slope_cm-1_per_GPa": 7.0, "kinetic_energy_and_motion": "Cl 85%"}, {"frequency_cm-1": 202, "symmetry": "Ag", "allowed_in": "Raman", "gruneisen_parameter": 2.33, "slope_cm-1_per_GPa": 14.7, "kinetic_energy_and_motion": "O 77%; shifts H₂O groups"}, {"frequency_cm-1": 208, "symmetry": "Bg", "allowed_in": "Raman", "gruneisen_parameter": 2.63, "slope_cm-1_per_GPa": 17.2, "kinetic_energy_and_motion": "O 74%; shifts H₂O groups"}, {"frequency_cm-1": 208, "symmetry": "Au", "allowed_in": "infrared", "gruneisen_parameter": 2.15, "slope_cm-1_per_GPa": 14.0, "kinetic_energy_and_motion": "O 84%; shifts H₂O groups"}, {"frequency_cm-1": 210, "symmetry": "Ag", "allowed_in": "Raman", "gruneisen_parameter": 1.68, "slope_cm-1_per_GPa": 11.1, "kinetic_energy_and_motion": "O 62%, Cl 25%; shifts H₂O groups"}, {"frequency_cm-1": 213, "symmetry": "Bu", "allowed_in": "infrared", "gruneisen_parameter": 1.69, "slope_cm-1_per_GPa": 11.2, "kinetic_energy_and_motion": "O 67%, Cl 17%; shifts H₂O groups"}, {"frequency_cm-1": 220, "symmetry": "Bu", "allowed_in": "infrared", "gruneisen_parameter": 1.64, "slope_cm-1_per_GPa": 11.3, "kinetic_energy_and_motion": "O 66%; shifts H₂O groups"}, {"frequency_cm-1": 238, "symmetry": "Au", "allowed_in": "infrared", "gruneisen_parameter": 1.63, "slope_cm-1_per_GPa": 12.2, "kinetic_energy_and_motion": "O 65%, Cl 24%; shifts H₂O groups"}, {"frequency_cm-1": 263, "symmetry": "Bu", "allowed_in": "infrared", "gruneisen_parameter": 1.25, "slope_cm-1_per_GPa": 10.3, "kinetic_energy_and_motion": "O 74%; shifts H₂O groups"}, {"frequency_cm-1": 266, "symmetry": "Au", "allowed_in": "infrared", "gruneisen_parameter": 1.07, "slope_cm-1_per_GPa": 8.9, "kinetic_energy_and_motion": "O 67%, Cl 17%; shifts H₂O groups"}, {"frequency_cm-1": 302, "symmetry": "Ag", "allowed_in": "Raman", "gruneisen_parameter": 1.3, "slope_cm-1_per_GPa": 12.3, "kinetic_energy_and_motion": "O 82%; shifts H₂O groups"}, {"frequency_cm-1": 308, "symmetry": "Bg", "allowed_in": "Raman", "gruneisen_parameter": 1.37, "slope_cm-1_per_GPa": 13.2, "kinetic_energy_and_motion": "O 76%; shifts H₂O groups"}, {"frequency_cm-1": 474, "symmetry": "Bg", "allowed_in": "Raman", "gruneisen_parameter": -0.49, "slope_cm-1_per_GPa": -7.3, "kinetic_energy_and_motion": "H 92%; turns H₂O groups"}, {"frequency_cm-1": 514, "symmetry": "Ag", "allowed_in": "Raman", "gruneisen_parameter": -0.41, "slope_cm-1_per_GPa": -6.5, "kinetic_energy_and_motion": "H 93%; turns H₂O groups"}, {"frequency_cm-1": 520, "symmetry": "Bu", "allowed_in": "infrared", "gruneisen_parameter": -0.79, "slope_cm-1_per_GPa": -12.8, "kinetic_energy_and_motion": "H 90%; turns H₂O groups"}, {"frequency_cm-1": 555, "symmetry": "Au", "allowed_in": "infrared", "gruneisen_parameter": -0.21, "slope_cm-1_per_GPa": -3.6, "kinetic_energy_and_motion": "H 92%; turns H₂O groups"}, {"frequency_cm-1": 572, "symmetry": "Ag", "allowed_in": "Raman", "gruneisen_parameter": -1.16, "slope_cm-1_per_GPa": -20.8, "kinetic_energy_and_motion": "H 94%; turns H₂O groups"}, {"frequency_cm-1": 574, "symmetry": "Bu", "allowed_in": "infrared", "gruneisen_parameter": -0.83, "slope_cm-1_per_GPa": -14.9, "kinetic_energy_and_motion": "H 95%; turns H₂O groups"}, {"frequency_cm-1": 614, "symmetry": "Au", "allowed_in": "infrared", "gruneisen_parameter": -0.67, "slope_cm-1_per_GPa": -12.9, "kinetic_energy_and_motion": "H 97%; turns H₂O groups"}, {"frequency_cm-1": 647, "symmetry": "Bg", "allowed_in": "Raman", "gruneisen_parameter": -0.69, "slope_cm-1_per_GPa": -14.0, "kinetic_energy_and_motion": "H 94%; turns H₂O groups"}, {"frequency_cm-1": 738, "symmetry": "Bu", "allowed_in": "infrared", "gruneisen_parameter": -0.04, "slope_cm-1_per_GPa": -1.0, "kinetic_energy_and_motion": "H 95%; turns H₂O groups"}, {"frequency_cm-1": 739, "symmetry": "Ag", "allowed_in": "Raman", "gruneisen_parameter": 0.09, "slope_cm-1_per_GPa": 2.0, "kinetic_energy_and_motion": "H 95%; turns H₂O groups"}, {"frequency_cm-1": 746, "symmetry": "Bg", "allowed_in": "Raman", "gruneisen_parameter": 0.04, "slope_cm-1_per_GPa": 1.0, "kinetic_energy_and_motion": "H 95%; turns H₂O groups"}, {"frequency_cm-1": 783, "symmetry": "Au", "allowed_in": "infrared", "gruneisen_parameter": 0.01, "slope_cm-1_per_GPa": 0.3, "kinetic_energy_and_motion": "H 93%; turns H₂O groups"}, {"frequency_cm-1": 1602, "symmetry": "Bu", "allowed_in": "infrared", "gruneisen_parameter": -0.09, "slope_cm-1_per_GPa": -4.5, "kinetic_energy_and_motion": "H 93%; bends H₂O groups"}, {"frequency_cm-1": 1617, "symmetry": "Au", "allowed_in": "infrared", "gruneisen_parameter": -0.07, "slope_cm-1_per_GPa": -3.7, "kinetic_energy_and_motion": "H 93%; bends H₂O groups"}, {"frequency_cm-1": 1647, "symmetry": "Ag", "allowed_in": "Raman", "gruneisen_parameter": -0.04, "slope_cm-1_per_GPa": -2.2, "kinetic_energy_and_motion": "H 94%; bends H₂O groups"}, {"frequency_cm-1": 1648, "symmetry": "Bg", "allowed_in": "Raman", "gruneisen_parameter": -0.05, "slope_cm-1_per_GPa": -2.6, "kinetic_energy_and_motion": "H 94%; bends H₂O groups"}, {"frequency_cm-1": 3331, "symmetry": "Ag", "allowed_in": "Raman", "gruneisen_parameter": -0.11, "slope_cm-1_per_GPa": -11.0, "kinetic_energy_and_motion": "H 94%; stretches O–H"}, {"frequency_cm-1": 3333, "symmetry": "Au", "allowed_in": "infrared", "gruneisen_parameter": -0.1, "slope_cm-1_per_GPa": -10.3, "kinetic_energy_and_motion": "H 95%; stretches O–H"}, {"frequency_cm-1": 3338, "symmetry": "Bg", "allowed_in": "Raman", "gruneisen_parameter": -0.08, "slope_cm-1_per_GPa": -8.6, "kinetic_energy_and_motion": "H 94%; stretches O–H"}, {"frequency_cm-1": 3340, "symmetry": "Bu", "allowed_in": "infrared", "gruneisen_parameter": -0.09, "slope_cm-1_per_GPa": -9.2, "kinetic_energy_and_motion": "H 95%; stretches O–H"}, {"frequency_cm-1": 3555, "symmetry": "Bg", "allowed_in": "Raman", "gruneisen_parameter": 0.11, "slope_cm-1_per_GPa": 12.1, "kinetic_energy_and_motion": "H 94%; stretches O–H"}, {"frequency_cm-1": 3556, "symmetry": "Ag", "allowed_in": "Raman", "gruneisen_parameter": 0.12, "slope_cm-1_per_GPa": 12.9, "kinetic_energy_and_motion": "H 94%; stretches O–H"}, {"frequency_cm-1": 3558, "symmetry": "Au", "allowed_in": "infrared", "gruneisen_parameter": 0.1, "slope_cm-1_per_GPa": 11.5, "kinetic_energy_and_motion": "H 94%; stretches O–H"}, {"frequency_cm-1": 3565, "symmetry": "Bu", "allowed_in": "infrared", "gruneisen_parameter": 0.11, "slope_cm-1_per_GPa": 12.6, "kinetic_energy_and_motion": "H 94%; stretches O–H"}], "bulk_modulus_GPa": 32, "percent_change_of_axes_for_1_percent_of_volume": {"a": 0.73, "b": 0.24, "c": 0.15}}, "ground_state": {"method": "r²SCAN+rVV10", "program": "dft", "energy_above_hull_meV_per_atom": 0, "magnetic_order": "none"}, "notes_on_the_results": {"notes": ["A separate calculation of its harmonic spectrum, by frozen waves, found no imaginary mode at its own wavevectors."]}, "run_times": {"this_property": ["r²SCAN+rVV10 relaxation in a fixed cell, 7 runs (18 atoms, 180 k-points): from 9 s (1 step) to 23 s (5 steps) on 16 vCPUs (AMD EPYC), summing to 2.1 min.", "r²SCAN+rVV10 finite-difference Γ-point phonons with their ground state, 3 runs (18 atoms, 48 k-points): 56 s to 1.8 min each on 16 vCPUs (Intel Xeon), summing to 4.2 min.", "Together these used 1.7 vCPU-hours."]}}